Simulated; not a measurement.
{"formula": "Mg2CdZnO4", "space_group": "I-42m", "property": "point defect", "of": {"defect": "Al on Zn's site"}, "method": {"name": "r²SCAN supercell at one k-point, searched from several starting structures in PBEsol, relaxed in VASP, given its energies by single points in our DFT code, corrected for its size, and set against HSE06's band edges", "program": "VASP 6.6.1 for the supercells' structures, with our DFT code for their energies, our DFT code for the band edges and the permittivity, and pydefect 0.10.1 for the correction", "known_error": "Twenty donors' levels were 0.15 eV from measured ones on average, but the seven deeper than 0.1 eV were 0.4 off and the worst 1.4; formation energies were 0.5 eV off for Schottky and Frenkel pairs, nearly all in halides, and a like calculation of neutral oxygen vacancies was 0.8 eV off. All those tests but the oxygen vacancies' had VASP's energies for the supercells, and not our DFT code's. The cells weren't relaxed again in our DFT code, which would usually change the energies only slightly."}, "notes": ["Charges from +1 to −1 were calculated, in a supercell of 80 atoms whose images lie 10.4 Å apart. There, at one mean-value k-point, away from Γ, VASP relaxed nine defect structures with PBEsol, and then, with r²SCAN, the best at each charge that the defect held. A relaxation stops, often at its first step in the second functional, once it is predicted to gain under 4 meV more in the first or 8 meV in the second, and that gain is counted. One that runs out of steps may have up to 50 meV left. The size correction (after Kumagai and Oba) uses a static permittivity of 7.2 to 7.5 by axis.", "The remaining notes are on the crystal's structure and ground state.", "The gap of an oxide of Zn, Cd, In or tetravalent Sn in r²SCAN is often half the real one."], "caution": "Some of these results are doubtful; see the notes after them.", "structure": {"cell": {"a": 4.707, "c": 9.241}, "sites": [["Mg", "4d", 0, 0.5, 0.25], ["Cd", "2a", 0, 0, 0], ["Zn", "2b", 0, 0, 0.5], ["O", "8i", 0.2304, 0.2304, 0.3649]], "relaxed_in": "r²SCAN", "starting_structure": "a calculated one from the Alexandria database"}, "values": {"host_band_gap_eV": 2.99, "stable_charges": [1, 0], "further_charges_may_be_stable": true, "transition_levels": [{"charges": "+1/0", "above_valence_band_eV": 2.92, "below_conduction_band_eV": 0.07, "kind": "shallow donor"}], "formation_energy_with_fermi_level_at_valence_band_top_eV": {"+1": -2.4, "0": 0.52}, "formation_energy_with_fermi_level_in_mid_gap_eV": -0.91, "growth_for_these_energies": {"favours_the_defect": "most", "chemical_potentials_from_elements_at_0_K_eV": {"Al": -4.73, "Zn": -0.76}, "in_equilibrium_with": ["the phases into which the crystal would decompose, in its place", "elemental Cd", "solid CdO from the Materials Project", "solid ZnO from the Materials Project", "solid ZnAl₂O₄ from the Materials Project"]}}, "ground_state": {"method": "r²SCAN", "program": "our DFT code", "energy_above_hull_meV_per_atom": 99, "magnetic_order": "none"}, "notes_on_the_results": {"notes": ["Aligned by the mean electrostatic potential, HSE06's valence-band top lies 0.83 eV below r²SCAN's, and its conduction-band bottom 0.26 eV above r²SCAN's, whose gap is 1.90 eV with the supercell's settings. Unless it is said below, a deep level stays put while those edges move, so its depth changes by that edge's shift.", "The formation energies and levels are from single points in our DFT code with r²SCAN, at the same k-point, on the structures that VASP relaxed: the perfect cell's and the defect's at a charge of +1. The elements' energies are our DFT code's too, as the chemical potentials are. The structures, the spins, the orbitals that decide which states count and the band masses are VASP's. So are r²SCAN's own gap and band edges above.", "The level (+1/0) is shallow: no deeper state of its electron was found by a search that began in PBEsol, and a hydrogen-like model with a calculated band mass of 0.28 free-electron masses binds it by roughly 0.071 eV.", "At a charge of +1, it has 4 O at 1.80 Å, where Zn had 4 O at 1.98 Å.", "These energies put the crystal 99 meV per atom above its competing phases of other formulas, so it is taken as level with them, which narrows the chemical potentials' range or fixes them.", "At a charge of −1 the extra electrons spread widely from each of the search's usual starting structures that settled in PBEsol, whose conduction band lies too low. So three distorted starting structures were relaxed again at a k-point where that band lies 1.02 eV higher. None gave a settled structure with those electrons localised in the gap. A DX centre isn't ruled out.", "O₂ is taken as no richer than at 1000 K and 1 bar, and all else is at 0 K. With the Fermi level less than 2.40 eV above the valence-band top its energy is below zero, so it would form until it had pushed the Fermi level back. No growth is in equilibrium with so unstable a crystal. Its own atoms' chemical potentials are on average 0.10 eV higher than those that are used, and one element's may be many times that, which would shift the formation energies, but not the levels.", "Only the nearest neighbours are listed, so longer bonds may be left out. HSE06 often makes so wide a gap too narrow, by a few tenths of an eV or, in the widest, by over 2 eV, so levels may lie further from one edge or both than is given, and one just inside the true gap may be missed. The edges' error also passes into the formation energies of charged states, and of those with a shallow or localised carrier."]}, "run_times": {"this_property": ["Our DFT code, r²SCAN single point, 3 runs: from 4 s (8 atoms, 5×5×5 k-mesh) to 33 s (80 atoms, 1 k-point) on 4 vCPUs, summing to 56 s.", "Our DFT code, HSE06 single point with band energies (8 atoms, 5×5×5 k-mesh, bands at 1 k-point): 26 s on 16 vCPUs (Intel Xeon).", "Our DFT code, r²SCAN single point with band energies (8 atoms, 6×6×6 k-mesh, bands at 4 k-points): 7 s on 4 vCPUs (Intel Xeon).", "Our DFT code, r²SCAN DFPT Γ-point phonons, permittivity and Born charges with their ground state (8 atoms, 128 k-points, further k-points of its own for the field's response): 39 s on 4 vCPUs (AMD EPYC).", "pydefect, finite-size charge corrections, 8 runs: 2 to 3 s each on 4 vCPUs (AMD EPYC), summing to 21 s.", "Its runs, timed or not, include those on the perfect crystal, and any on an element, but not those behind its hull of competing phases."]}}